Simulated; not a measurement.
{"material": "amorphous In₇₄Si₁₈Sn₈ oxide", "family": "amorphous oxide semiconductors", "design": {"base": "In", "second": "Si", "second_percent": 18, "third": "Sn", "third_percent": 8, "fourth": null, "fourth_percent": 0}, "nominal_atomic_percent": {"In": 28.14, "O": 61.98, "Si": 6.84, "Sn": 3.04}, "method": "One cell of this glass, which learned potentials quenched from the melt and DFT then relaxed. One cell's values scatter about the glass's. Springs kept the hot anions from pairing. So fast a quench leaves more disorder than a real glass has, and the composition may really crystallise or unmix. VASP then calculated the cells in r²SCAN+rVV10 at one k-point, without spin. A cell counts as relaxed if no force is over 0.15 eV/Å. A learned potential proposes how the ions follow a strain or a field, and directions in which it slides are pinned. That can leave one cell's modulus a fifth too high. The moduli are Voigt's averages, an upper bound. Neighbours are counted within 1.32 times the cation's usual distance to its three nearest anions, and their means are over the cations. The mean bond length averages each kind of bond's median. The formation energy is from the elements' crystals and molecules, whose runs had their own cutoff and k-meshes, with no correction. The electrons' responses are plain r²SCAN's. ε∞ is from our DFT code, by perturbation theory on a 3×3×3 mesh, with the cells as VASP had relaxed them. The ions' part of κ is VASP's, with Born charges from a finite field at one k-point. The spectrum is VASP's, of independent electrons on a 3×3×3 mesh, with the empty bands raised by HSE06's shift. Tauc's line is fitted where α is 30,000 to 200,000 per cm, and no gap is given where it ends well below the cells' lowest transitions. The index is at 633 nm, from our DFT code's ε∞, with that spectrum's dispersion.", "check_against_measurements": {"summary": "Against measurements on dense films and bulk glasses of oxides and oxynitrides, this method's mean error, and its root-mean-square error in a change, were: density 1% low and 5% (45 cases); Young's modulus 18% low and 21% (29 cases); index 1% high and 3% (34 cases); dielectric constant κ 3% low and 37% (76 cases); Tauc gap 13% low and 23% (31 cases, and 1 with no value). Over amorphous materials of all sorts, they were 1% high and 2% for 50 bond lengths, and 1% high and 13% for 53 coordination numbers. No formation energy or thermal conductivity was compared. Those cases had ε∞ from VASP's finite field at one k-point, so the index and κ with our DFT code's ε∞ haven't been compared with measurements.", "properties": {"density": {"bar": "met", "least_change_taken_as_resolved": "12%"}, "Young's modulus": {"bar": "missed, with an error in a change of 21% (23% among films), against a bar of 11% and 64% for predicting no change", "least_change_taken_as_resolved": "26%"}, "refractive index": {"bar": "missed, with an error in a change of 4.1% among films, against a bar of 3.5% and 19% for predicting no change", "least_change_taken_as_resolved": "7%"}, "dielectric constant κ": {"bar": "missed, with an error in a change of 37% (45% among films), against a bar of 15% and 90% for predicting no change", "least_change_taken_as_resolved": "57%"}, "mean bond length": {"bar": "missed, with an error in a change of 2.7% among films, against a bar of 2% and 22% for predicting no change", "least_change_taken_as_resolved": "4%"}, "mean coordination number": {"bar": "missed, with an error in a change of 13% (15% among films), against a bar of 10% and 69% for predicting no change", "least_change_taken_as_resolved": "17%"}}}, "atoms_in_the_cell": {"In": 28, "O": 62, "Si": 7, "Sn": 3}, "density_g_per_cm3": 6.134, "youngs_modulus_gpa": 108.921, "mean_coordination": 5.447, "mean_bond_length_angstrom": 2.082, "formation_energy_ev_per_atom": -2.038, "static_dielectric_constant": 15.53, "refractive_index": 2.034, "bulk_modulus_gpa": 114.693, "shear_modulus_gpa": 40.59, "electronic_dielectric_constant": 3.963, "hse06_gap_between_levels_at_gamma_ev": 2.519, "failures": [], "structure_from_the_learned_potential": {"cubic_cell_side_angstrom": 10.923, "positions_angstrom": {"In": [[9.499, 2.343, 10.889], [9.289, 5.361, 5.06], [8.78, 8.149, 8.419], [4.461, 5.982, 5.335], [10.803, 2.236, 7.501], [7.439, 0.633, 8.039], [10.4, 4.924, 9.338], [1.375, 4.678, 5.505], [4.849, 4.68, 10.687], [8.636, 10.174, 0.065], [0.355, 7.628, 0.146], [6.653, 4.076, 2.703], [9.021, 10.139, 4.544], [4.859, 2.973, 7.738], [2.781, 10.098, 0.073], [3.828, 9.802, 4.459], [1.208, 8.07, 6.179], [0.2, 4.482, 1.799], [9.72, 2.286, 3.798], [6.846, 5.436, 8.002], [2.817, 7.466, 2.387], [2.502, 5.51, 8.433], [10.772, 7.744, 3.514], [7.979, 6.515, 0.284], [2.32, 2.375, 10.526], [3.788, 1.649, 2.474], [5.667, 9.017, 1.227], [5.837, 1.488, 10.736]], "O": [[6.13, 3.839, 9.238], [3.072, 3.53, 5.316], [3.324, 3.756, 9.173], [0.563, 3.392, 10.796], [7.215, 7.412, 7.168], [0.155, 6.379, 5.3], [4.425, 6.31, 9.207], [10.724, 4.129, 4.073], [2.964, 0.936, 4.345], [5.336, 0.395, 3.298], [6.76, 2.283, 6.779], [5.391, 0.995, 8.675], [1.508, 9.066, 1.505], [4.376, 8.7, 2.775], [9.851, 9.306, 2.462], [8.822, 6.59, 3.509], [4.73, 10.778, 0.538], [4.695, 7.994, 5.506], [4.916, 10.418, 6.222], [3.694, 5.555, 1.338], [7.819, 1.246, 10.164], [9.301, 8.214, 10.649], [1.993, 9.804, 7.362], [5.308, 4.785, 6.735], [6.681, 2.086, 1.817], [4.216, 2.646, 0.53], [4.619, 3.623, 3.056], [3.429, 1.601, 6.93], [3.065, 5.733, 3.78], [7.12, 7.617, 1.911], [7.812, 3.527, 4.391], [2.555, 6.321, 6.536], [9.451, 3.142, 1.888], [7.255, 8.588, 4.355], [7.808, 10.241, 6.402], [6.311, 5.989, 3.927], [10.24, 0.459, 0.55], [0.883, 6.58, 2.065], [8.29, 4.534, 6.654], [9.249, 2.147, 5.988], [6.219, 7.804, 10.391], [10.747, 8.556, 7.853], [6.685, 4.945, 0.853], [2.038, 8.559, 4.271], [10.317, 8.798, 5.239], [7.997, 0.832, 3.754], [8.526, 6.099, 9.091], [9.909, 5.633, 0.445], [1.031, 2.047, 5.828], [10.788, 0.555, 3.791], [2.704, 0.609, 9.436], [7.22, 10.437, 1.598], [1.036, 6.316, 9.608], [2.113, 3.611, 2.354], [7.817, 9.817, 9.098], [9.493, 3.071, 8.928], [0.714, 4.301, 7.571], [10.748, 0.318, 8.323], [3.722, 8.179, 0.068], [2.077, 0.834, 1.379], [1.075, 9.378, 9.907], [4.567, 8.975, 8.588]], "Si": [[3.369, 4.588, 2.624], [4.722, 7.836, 9.728], [0.669, 9.876, 8.412], [2.605, 1.986, 5.557], [6.804, 0.695, 2.669], [7.906, 3.064, 5.986], [7.287, 7.22, 3.46]], "Sn": [[0.398, 10.687, 2.08], [3.823, 10.751, 7.915], [6.315, 8.898, 6.187]]}}, "structure_relaxed_by_dft": {"cubic_cell_side_angstrom": 10.881, "positions_angstrom": {"In": [[9.459, 2.333, 10.853], [9.223, 5.344, 5.062], [8.742, 8.104, 8.386], [4.448, 5.943, 5.328], [10.763, 2.243, 7.459], [7.452, 0.645, 8.034], [10.363, 4.893, 9.309], [1.366, 4.659, 5.472], [4.815, 4.675, 10.65], [8.631, 10.113, 0.106], [0.365, 7.595, 0.161], [6.644, 4.06, 2.694], [8.933, 10.101, 4.573], [4.825, 2.947, 7.689], [2.777, 10.078, 0.088], [3.841, 9.781, 4.409], [1.204, 8.045, 6.148], [0.18, 4.46, 1.813], [9.69, 2.268, 3.796], [6.819, 5.388, 8.005], [2.764, 7.436, 2.463], [2.497, 5.498, 8.388], [10.665, 7.705, 3.51], [7.962, 6.489, 0.293], [2.297, 2.362, 10.466], [3.789, 1.643, 2.443], [5.638, 8.988, 1.178], [5.816, 1.54, 10.67]], "O": [[6.097, 3.764, 9.233], [3.102, 3.536, 5.316], [3.302, 3.744, 9.124], [0.552, 3.378, 10.756], [7.182, 7.346, 7.137], [0.132, 6.361, 5.301], [4.478, 6.274, 9.107], [10.663, 4.128, 4.058], [2.941, 0.948, 4.303], [5.31, 0.38, 3.306], [6.704, 2.249, 6.743], [5.374, 0.967, 8.635], [1.541, 9.02, 1.509], [4.343, 8.668, 2.716], [9.8, 9.26, 2.406], [8.754, 6.558, 3.498], [4.713, 10.792, 0.565], [4.663, 7.959, 5.452], [4.885, 10.414, 6.156], [3.66, 5.567, 1.338], [7.793, 1.24, 10.143], [9.282, 8.16, 10.615], [2.019, 9.721, 7.374], [5.311, 4.749, 6.712], [6.631, 2.083, 1.814], [4.176, 2.664, 0.526], [4.603, 3.619, 3.041], [3.368, 1.586, 6.907], [3.023, 5.7, 3.788], [7.071, 7.601, 1.903], [7.784, 3.528, 4.389], [2.555, 6.312, 6.503], [9.381, 3.12, 1.895], [7.2, 8.561, 4.375], [7.75, 10.189, 6.417], [6.255, 5.963, 3.915], [10.223, 0.468, 0.566], [0.849, 6.547, 2.084], [8.263, 4.49, 6.663], [9.194, 2.092, 5.982], [6.276, 7.763, 10.297], [10.715, 8.511, 7.83], [6.641, 4.946, 0.854], [2.027, 8.565, 4.257], [10.258, 8.777, 5.232], [7.958, 0.841, 3.751], [8.507, 6.054, 9.058], [9.861, 5.581, 0.454], [1.01, 2.117, 5.755], [10.738, 0.526, 3.807], [2.699, 0.592, 9.387], [7.194, 10.386, 1.604], [1.056, 6.284, 9.599], [2.09, 3.596, 2.348], [7.831, 9.784, 9.083], [9.445, 3.04, 8.884], [0.712, 4.297, 7.544], [10.729, 0.327, 8.265], [3.783, 8.223, 10.788], [2.06, 0.84, 1.385], [1.052, 9.358, 9.902], [4.744, 8.91, 8.375]], "Si": [[3.347, 4.576, 2.613], [4.807, 7.81, 9.581], [0.672, 9.832, 8.395], [2.594, 1.996, 5.515], [6.77, 0.689, 2.661], [7.862, 3.034, 5.974], [7.221, 7.209, 3.458]], "Sn": [[0.409, 10.633, 2.096], [3.825, 10.704, 7.865], [6.235, 8.858, 6.241]]}}, "run_times": ["r²SCAN response to a field in our DFT code, 4 runs (100 atoms): 26 to 32 s each on one H100."]}